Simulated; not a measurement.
{"formula": "Li2Fe5(PO4)4", "space_group": "P-1", "property": "altermagnetism and spin splitting", "method": {"name": "r²SCAN+U (U = 2.5 eV on Fe)", "program": "dft", "known_error": "Its classing of a given order agreed with a second analysis for all 137 antiferromagnets in our tests, so it is as sure as the calculated order and structure."}, "notes": ["The remaining notes are on the crystal's structure and ground state.", "In our tests on oxides, the gap in r²SCAN with a U missed measured ones by 0.5 eV on average, and was about as often too wide as too narrow.", "r²SCAN+U can choose the wrong magnetic order, or give one to a crystal that really has none."], "caution": "The crystal's structure or ground state is in some doubt; see the notes after the results.", "values": {"is_altermagnet": false, "largest_spin_moment_within_a_sphere_μB": 3.47}, "structure": {"cell": {"a": 5.14, "b": 8.084, "c": 8.451, "alpha": 112.5, "beta": 89.6, "gamma": 103.1}, "sites": [["Li", "2i", 0.4328, 0.9131, 0.7547], ["Fe", "1a", 0, 0, 0], ["Fe", "2i", 0.0952, 0.2414, 0.7889], ["Fe", "2i", 0.3633, 0.6032, 0.345], ["P", "2i", 0.1099, 0.2126, 0.4175], ["P", "2i", 0.3715, 0.6991, 0.9877], ["O", "2i", 0.136, 0.0427, 0.2549], ["O", "2i", 0.1839, 0.7937, 0.5465], ["O", "2i", 0.2271, 0.6696, 0.142], ["O", "2i", 0.232, 0.8099, 0.9187], ["O", "2i", 0.2517, 0.3855, 0.3924], ["O", "2i", 0.2686, 0.2007, 0.5676], ["O", "2i", 0.343, 0.1776, 0.9337], ["O", "2i", 0.3727, 0.5133, 0.8479]], "relaxed_in": "r²SCAN+U (U = 2.5 eV on Fe)", "starting_structure": "a calculated one from the Materials Project"}, "ground_state": {"method": "r²SCAN+U", "program": "dft", "energy_above_hull_meV_per_atom": 38, "magnetic_order": "antiferromagnetic"}, "notes_on_the_results": {"notes": ["In the calculated order, spins are parallel out to 3.07 Å, and opposed in all of the Fe2–Fe3 pairs at 3.17 Å and in none at 3.30 Å. An element's sites are numbered as they come in the structure. The real crystal's pattern can be another.", "It isn't an altermagnet, since a translation takes one spin's atoms to the other's, which makes the two spins' bands the same at every k-point. None of the orders that were searched is one.", "The remaining notes are on the crystal's structure and ground state.", "The crystal's relaxation moved far from the starting structure."]}}